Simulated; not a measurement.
{"formula": "DyPd2Ga", "space_group": "Pnma", "property": "orbital make-up of the electronic states", "method": {"name": "r²SCAN, with Löwdin's projections of the states", "program": "our DFT code", "known_error": "In our tests on 61 crystals, our DFT code and VASP agreed within 0.05 eV on a centre and 1 point on a share nine times in ten, but another choice of orbitals often changes a share by 10 to 60% of itself, and typically moves a centre by 0.1 eV, or by 0.3 for an early metal's d and 0.7 for a metal's p."}, "notes": ["Our DFT code projects the states on free atoms' orbitals, made orthogonal by Löwdin's method, and our own script averages over energy, so counts and shares are approximate.", "A shell's centre is the mean energy of the middle 80% of its filled states, over all its element's atoms, and its marks are the means around their 10% and 90% points. Its count includes its share of the bonds, so a formally empty shell has one too.", "Energies are from the Fermi level, and states are counted down to −12 eV, or −17 for Dy 5d, Ga 4s and Ga 4p. A shell may have gaps between its marks, so its centre is a mean and needn't be a level. Weight in a distant band can pull a mark far out, and the centre too.", "Densities of states are of both spins, and are converged to about 5%, except beside narrow peaks and in dips. Those at the Fermi level are averaged over about 0.1 eV, so beside a steep edge they take in its tail.", "The rest of the states lies in shells that aren't named, such as most elements' outer s, or in no orbital, as between the atoms. Most metals' empty p shells aren't projected on, so their neighbours' counts and shares take in part of that weight.", "The d shell of Dy is wide enough to take in part of the neighbours' states, so its weight in the filled states and at the Fermi level can be too high.", "The remaining notes are on the crystal's structure and ground state.", "Dy is calculated as trivalent, with its 4f electrons held in the core, so their moment and levels are left out. Its PAW file is pslibrary's, regenerated with an added f projector that was set by agreement with VASP."], "values": {"filled_shells": {"Dy 5d": {"electrons_per_atom": 1.9, "centre_eV": -2.58, "lower_mark_eV": -6.0, "upper_mark_eV": -0.3}, "Pd 4d": {"electrons_per_atom": 9.3, "centre_eV": -3.3, "lower_mark_eV": -4.6, "upper_mark_eV": -2.0}, "Ga 4s": {"electrons_per_atom": 1.2, "centre_eV": -6.98, "lower_mark_eV": -8.4, "upper_mark_eV": -1.9}, "Ga 4p": {"electrons_per_atom": 2.3, "centre_eV": -2.94, "lower_mark_eV": -5.1, "upper_mark_eV": -0.4}}, "states_at_the_fermi_level_per_eV_per_atom": 0.54, "mean_states_per_eV_per_atom_in_ranges_from_the_fermi_level": {"−1.5 to 0 eV": 0.45, "−0.3 to 0 eV": 0.54, "0 to 0.3 eV": 0.46, "0 to 1.5 eV": 0.45}, "shares_at_the_fermi_level_percent": {"Dy 5d": 33, "Ga 4p": 30, "Pd 4d": 20, "Ga 4s": 3, "the rest": 14}, "states_at_the_fermi_level_per_eV_per_atom_of_its_element": {"Dy 5d": 0.71, "Pd 4d": 0.21, "Ga 4s": 0.069, "Ga 4p": 0.65}}, "structure": {"cell": {"a": 7.309, "b": 7.099, "c": 5.57}, "sites": [["Dy", "4c", 0.0294, 0.25, 0.1452], ["Pd", "8d", 0.1828, 0.0516, 0.5886], ["Ga", "4c", 0.3834, 0.25, 0.857]], "relaxed_in": "r²SCAN", "starting_structure": "a calculated one from the Materials Project"}, "ground_state": {"method": "r²SCAN", "program": "our DFT code", "energy_above_hull_meV_per_atom": 0, "magnetic_order_without_4f_moments": "none"}, "notes_on_the_results": {"notes": ["Within 1.5 eV of the Fermi level the density of states, per eV and atom and averaged over about 0.1 eV, is highest (0.59) at +1.45 eV. Within 1.5 eV of the Fermi level it is lowest (0.29) at +0.60 eV."]}, "run_times": {"this_property": ["Our DFT code, r²SCAN single point with density of states (16 atoms, 175 k-points, 1,080-point k-mesh for the density of states): 54 s on 16 vCPUs (AMD EPYC)."]}}